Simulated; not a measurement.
{"formula": "CoF3", "space_group": "P4/mbm", "property": "magnetic ordering temperature, exchange couplings and magnons", "method": {"name": "r²SCAN+U (U = 2.3 eV on Co) fit to collinear orders' energies, with a classical Monte Carlo", "program": "The DFT code and UppASD 6.0.2", "known_error": "On oxides and fluorides with a U it was mostly too low, and came within a quarter of the measured ordering temperature for 7 of 9 in our first test but only 1 of 11 in a second, where it gave 0.1 to 2 times the measured one, and it was far too high for a ferromagnetic iodide."}, "notes": ["The couplings are from the energies of collinear orders, with the relaxed crystal held. 17 runs were made, in cells of up to 32 atoms. The k-meshes have 24 to 72 points.", "The magnons are from linear spin-wave theory without anisotropy.", "The Curie–Weiss temperature is much rougher than an ordering temperature, and can have the wrong sign where couplings compete.", "A coupling's neighbours are the number of such pairs that an atom of its first site has, on average.", "With the same couplings, quantum spins S would have mean-field and Curie–Weiss temperatures (S + 1)/S times as large as these classical ones.", "With a U the couplings and magnons may still be too strong. Classical spins order too low, which can hide that in the temperature.", "The remaining notes are on the crystal's structure and ground state.", "In our tests on five chlorides and bromides, the gap in r²SCAN with a U was up to 1.5 eV too narrow. We have tested no fluoride, whose gap may be several eV too narrow.", "r²SCAN+U can choose the wrong magnetic order, or give one to a crystal that really has none."], "structure": {"cell": {"a": 5.371, "c": 3.83}, "sites": [["Co", "2c", 0, 0.5, 0.5], ["F", "2d", 0, 0.5, 0], ["F", "4h", 0.2424, 0.7424, 0.5]], "relaxed_in": "r²SCAN+U (U = 2.3 eV on Co)", "starting_structure": "a calculated one from the Materials Project"}, "values": {"neel_temperature_K": 578, "mean_field_temperature_K": 826, "curie_weiss_temperature_K": -909, "model_keeps_the_order": true, "magnon_bandwidth_meV": 108, "fastest_magnon_speed_km_per_s": 36, "mean_spins_with_what_they_induce_μB": {"Co": 4.0}, "chief_couplings": [{"pair": "Co–Co", "distance_Å": 3.8, "neighbours": 4, "spins": "opposed", "J_meV": -38.1}, {"pair": "Co–Co", "distance_Å": 3.83, "neighbours": 2, "spins": "opposed", "J_meV": -36.0}, {"pair": "Co–Co", "distance_Å": 5.37, "neighbours": 4, "spins": "parallel", "J_meV": -0.6}, {"pair": "Co–Co", "distance_Å": 5.39, "neighbours": 8, "spins": "parallel", "J_meV": -0.6}, {"pair": "Co–Co", "distance_Å": 7.6, "neighbours": 4, "spins": "parallel", "J_meV": -1.0}]}, "measured": ["Measured on CoF3 (perovskite): Néel temperature 460 K.", "Measured on CoF3 (rhombohedral): Néel temperature 460 K (G-type).", "Measured on CoF3 (R-3c): Néel temperature 460 K."], "ground_state": {"method": "r²SCAN+U", "program": "dft", "energy_above_hull_meV_per_atom": 18, "magnetic_order": "antiferromagnetic"}, "notes_on_the_results": {"notes": ["They are fitted to E = −Σ J e·e over pairs of unit vectors, so a positive J favours parallel spins. There are 7 couplings, out to 7.6 Å, which take in those of longer bonds. Of the couplings, 1 is too small to tell from none, and taken as none. The fit misses the energies by 0.14 meV per spin, where those energies span 220 meV per spin.", "All of one atom's couplings add up to: Co +214 meV. In such a sum each counts as positive where it favours this order. In the model, parallel spins lie 224 meV per spin above this order, with the structure held.", "In the model this order is stable against every small turn, so no spiral, canting or other order lies lower.", "The remaining notes are on the crystal's structure and ground state.", "The crystal lies 18 meV per atom above another structure of this formula, in space group C2/c."]}, "run_times": {"this_property": ["r²SCAN+U single point, 17 runs (spin-polarised): from 9 s (8 atoms, 72 k-points) to 75 s (32 atoms, 24 k-points) on 4 vCPUs (AMD EPYC), summing to 7.1 min.", "UppASD, classical Heisenberg Monte Carlo temperature scan with the model's ground state and spin waves (4 spins and 44 couplings per cell, supercells of some thousands of spins): 24 s on 16 vCPUs (AMD EPYC).", "Together these used 35 vCPU-minutes."]}}